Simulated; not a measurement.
{"material": "amorphous Al₅₇Si₂₃K₂₀ oxide", "family": "silicate glasses and oxynitrides", "design": {"base": "Al", "second": "K", "second_percent": 20, "third": "Si", "third_percent": 23, "fourth": null, "fourth_percent": 0, "nitrogen": 0}, "nominal_atomic_percent": {"Al": 23.6, "K": 8.28, "O": 58.59, "Si": 9.52}, "method": "The learned potential PET-MAD-S 1.6 cooled 6 melts of about 100 atoms (starting temperature 3900 to 4300 K) at 85 to 95 K/ps, with its pressure corrected to DFT's, to 45% of their starting temperature, and then to 300 K in a few ps. r²SCAN+rVV10 then relaxed each glass's atoms and volume at 0 K. Springs kept the hot anions from pairing. So fast a quench leaves more disorder than a real glass has, and the composition may really crystallise or unmix. VASP then calculated the cells in r²SCAN+rVV10 at one k-point, without spin. A cell counts as relaxed if no force is over 0.15 eV/Å. A learned potential proposes how the ions follow a strain or a field, and directions in which it slides are pinned. That can leave one cell's modulus a fifth too high. The moduli are Voigt's averages, an upper bound. Neighbours are counted within 1.32 times the cation's usual distance to its three nearest anions, and their means are over the cations. The mean bond length averages each kind of bond's median. The formation energy is from the elements' crystals and molecules, whose runs had their own cutoff and k-meshes, with no correction. The electrons' responses are plain r²SCAN's. The spectrum is of independent electrons on a finer mesh, with the empty bands raised by HSE06's shift. Tauc's line is fitted where α is 30,000 to 200,000 per cm, and no gap is given where it ends well below the cells' lowest transitions. The index is at 633 nm, from ε∞ in a finite field, with that spectrum's dispersion.", "check_against_measurements": {"summary": "Against measurements on dense films and bulk glasses of oxides and oxynitrides, this method's mean error, and its root-mean-square error in a change, were: density 1% low and 5% (45 cases); Young's modulus 18% low and 21% (29 cases); index 1% high and 3% (34 cases); dielectric constant κ 3% low and 37% (76 cases); Tauc gap 13% low and 23% (31 cases, and 1 with no value). Over amorphous materials of all sorts, they were 1% high and 2% for 50 bond lengths, and 1% high and 13% for 53 coordination numbers. No formation energy or thermal conductivity was compared.", "properties": {"density": {"bar": "met", "least_change_taken_as_resolved": "12%"}, "Young's modulus": {"bar": "missed, with an error in a change of 21% (23% among films), against a bar of 11% and 64% for predicting no change", "least_change_taken_as_resolved": "26%"}, "refractive index": {"bar": "missed, with an error in a change of 4.1% among films, against a bar of 3.5% and 19% for predicting no change", "least_change_taken_as_resolved": "7%"}, "dielectric constant κ": {"bar": "missed, with an error in a change of 37% (45% among films), against a bar of 15% and 90% for predicting no change", "least_change_taken_as_resolved": "45%"}, "Tauc gap": {"bar": "missed, with an error in a change of 23%, against a bar of 9% and 39% for predicting no change", "least_change_taken_as_resolved": "26%"}, "mean bond length": {"bar": "missed, with an error in a change of 2.7% among films, against a bar of 2% and 22% for predicting no change", "least_change_taken_as_resolved": "4%"}, "mean coordination number": {"bar": "missed, with an error in a change of 13% (15% among films), against a bar of 10% and 69% for predicting no change", "least_change_taken_as_resolved": "17%"}}}, "density_g_per_cm3": {"mean": 2.51, "standard_error": 0.058, "cells": 6}, "youngs_modulus_gpa": {"mean": 69.485, "standard_error": 4.638, "cells": 6}, "refractive_index": {"mean": 1.523, "standard_error": 0.014, "cells": 4}, "static_dielectric_constant": {"mean": 6.677, "standard_error": 0.342, "cells": 4}, "tauc_gap_ev": {"mean": 5.586, "standard_error": 0.047, "cells": 4}, "mean_coordination": {"mean": 4.739, "standard_error": 0.076, "cells": 6}, "mean_bond_length_angstrom": {"mean": 2.085, "standard_error": 0.015, "cells": 6}, "formation_energy_ev_per_atom": {"mean": -3.027, "standard_error": 0.005, "cells": 6}, "reuss_lower_bound_on_youngs_modulus_gpa": 57.637, "neighbours": {"Al": {"O": {"number": 4.225, "median_distance_angstrom": 1.781}}, "K": {"O": {"number": 7.04, "median_distance_angstrom": 2.902}}, "O": {"Al": {"number": 1.705, "median_distance_angstrom": 1.781}, "K": {"number": 1.0, "median_distance_angstrom": 2.902}, "Si": {"number": 0.648, "median_distance_angstrom": 1.626}}, "Si": {"O": {"number": 4.0, "median_distance_angstrom": 1.626}}}, "spectrum": {"note": "Near and below the gap it includes the defect states that so fast a quench leaves.", "photon_energy_ev": [4.6, 5.1, 5.6, 6.1, 6.6, 7.1, 7.6, 8.1, 8.6], "epsilon_2": [0.0, 0.002, 0.012, 0.054, 0.127, 0.272, 0.452, 0.621, 0.763]}, "notes_on_the_results": {"remarks": ["HSE06's highest filled and lowest empty levels at Γ, which may be a defect's, lie 5.20, 5.02, 5.34, 5.02 eV apart in the cells. It puts the six levels on each side of the gap 1.02 eV further apart, on average, than r²SCAN does.", "Tauc's line is fitted to the cells' mean r²SCAN spectrum of independent electrons, raised by that much, where α is 30,000 to 200,000 cm⁻¹. α first reaches 10,000 cm⁻¹ at 6.10 eV and 100,000 cm⁻¹ at 7.60 eV.", "The cells' own indices are 1.525, 1.514, 1.493, 1.560, and those cells' mean density is 2.453 g/cm³."]}, "run_times": ["melt and quench on the learned potential PET-MAD-S 1.6 (with VASP's single points, to correct its pressure), 6 runs (98 to 102 atoms): 5,362 to 9,650 s each on 4 vCPUs (AMD EPYC).", "r²SCAN+rVV10 relaxation in VASP, 6 runs (98 to 102 atoms): 242 to 1,609 s each on 16 vCPUs (AMD EPYC, Intel Xeon).", "r²SCAN response to a field in VASP, 4 runs (98 to 102 atoms): 789 to 2,060 s each on 16 vCPUs (AMD EPYC, Intel Xeon).", "r²SCAN response to a field in VASP (again, by damped steps, as the Born charges had missed their sum rule), 4 runs (98 to 102 atoms): 2,034 to 3,134 s each on 16 vCPUs (AMD EPYC).", "r²SCAN+rVV10 force constants in VASP, 4 runs (98 to 102 atoms): 475 to 953 s each on 16 vCPUs (AMD EPYC).", "r²SCAN+rVV10 elastic constants in VASP, 6 runs (98 to 102 atoms): 712 to 1,847 s each on 16 vCPUs (AMD EPYC, Intel Xeon).", "HSE06 levels in VASP, 4 runs (98 to 102 atoms): 127 to 228 s each on 16 vCPUs (AMD EPYC).", "r²SCAN optical spectrum in VASP, 4 runs (98 to 102 atoms): 516 to 1,000 s each on 16 vCPUs (AMD EPYC, Intel Xeon)."]}